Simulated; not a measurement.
{"formula": "TiMo5Al2", "space_group": "P-4m2", "property": "relaxed structure and formation energy", "method": {"name": "r²SCAN", "program": "dft", "known_error": "On alloys and other crystals with few anions or none in our tests, it missed measured formation enthalpies by 0.05 eV per atom and volumes by 1.5% on average. Its competing phases and elements may have used any of our builds. Put on one zero, their energies agreed within 0.13 meV per atom in nine of ten, but about one magnetic run in fifty ended in another state."}, "notes": ["A learned potential took the relaxation's first steps, and DFT finished it. No distortion of lower symmetry was looked for, except any that an order of spins or orbitals brings, so the crystal may be unstable against one.", "The hull is built from a list of measured and predicted phases of these elements, in the same method. Most of those were relaxed by a learned potential and then loosely by DFT, which in a few left the potential's cell as it was.", "In our tests the cohesive energies of 22 transition metals missed by 0.4 eV per atom on average, and a compound carries its elements' errors in proportion.", "The states at the Fermi level are averaged over about 0.1 eV.", "A label such as Mo1 counts that element's sites, in the structure's order.", "The formation energy is relative to ω-Ti (lower in r²SCAN than its usual form), bcc Mo and fcc Al.", "Our list of phases has no other structure of this formula, so none was compared."], "structure": {"cell": {"a": 4.975, "c": 4.931}, "sites": [["Ti", "1a", 0, 0, 0], ["Mo", "1d", 0, 0, 0.5], ["Mo", "4k", 0.25, 0.5, 0.2527], ["Al", "2g", 0, 0.5, 0.7519]], "relaxed_in": "r²SCAN", "before_relaxation": {"source": "a guess, made by putting other elements into another crystal's structure, and relaxing or resizing it with learned potentials", "space_group": "P-4m2", "cell": {"a": 4.972, "c": 4.955}, "sites": [["Ti", "1a", 0, 0, 0], ["Mo", "1d", 0, 0, 0.5], ["Mo", "4k", 0.2487, 0.5, 0.2555], ["Al", "2g", 0, 0.5, 0.7535]]}}, "values": {"formation_energy_eV_per_atom": -0.282, "energy_above_hull_meV_per_atom": 1, "cohesive_energy_eV_per_atom": 5.28, "band_gap_eV": 0.0, "states_at_fermi_level_per_eV_per_atom": 0.49, "unenhanced_sommerfeld_coefficient_mJ_per_K2_per_mol_of_atoms": 1.17, "density_g_per_cm3": 7.91, "volume_Å3_per_atom": 15.25, "magnetic_order": "none", "dimensions_of_bonding": 3, "is_polar": false, "nearest_neighbours_Å": {"Ti–Mo": 2.47, "Mo–Mo": 2.49, "Mo–Al": 2.76}, "neighbours": {"Ti": "10 Mo (2 at 2.47 and 8 at 3.05 Å, the nearest two 180° apart) and 4 Al at 2.77 Å", "Mo1": "2 Ti at 2.47 Å (180° apart), 4 Al at 2.78 Å and 8 Mo at 3.04 Å", "Mo2": "8 Mo (2 at 2.49 and 6 at 3.01 to 3.05 Å), 4 Al (1 at 2.76, 1 at 2.77 and 2 at 2.78 Å) and 2 Ti at 3.05 Å", "Al": "10 Mo (2 at 2.76, 2 at 2.77 and 6 at 2.78 Å) and 2 Ti at 2.77 Å [icosahedron]"}, "lowest_mixture_of_other_formulas": [{"formula": "Mo3Al", "space_group": "Pm-3n", "share_of_atoms": 0.706, "formation_energy_eV_per_atom": -0.257, "structure_is_from": "the Materials Project"}, {"formula": "Ti3MoAl2", "space_group": "P-3m1", "share_of_atoms": 0.221, "formation_energy_eV_per_atom": -0.417, "structure_is_from": "our own calculations"}, {"formula": "TiMo4", "space_group": "R-3m", "share_of_atoms": 0.073, "formation_energy_eV_per_atom": -0.137, "structure_is_from": "OQMD"}], "energy_above_that_mixture_meV_per_atom": 1}, "notes_on_the_results": {"notes": ["The relaxed crystal is itself among the listed phases, one built by analogy with a form of TiMo₅Ga₂.", "No lower state came from starting with parallel or opposed spins."]}, "run_times": {"relaxation_and_ground_state": ["The learned potential PET-MAD, first guess at the structure, which DFT may not use (8 atoms): 12 s on 4 vCPUs (Intel Xeon).", "r²SCAN single point, 10 runs: from 5 s (8 atoms, 250 k-points, light settings) to 33 s (16 atoms, 128 k-points, spin-polarised, light settings) on 4 vCPUs, summing to 2.5 min.", "r²SCAN single point (16 atoms, 128 k-points, spin-polarised, light settings): 12 s on 16 vCPUs (Intel Xeon).", "r²SCAN relaxation (8 atoms, 320 k-points, 6 steps): 19 s on 4 vCPUs (Intel Xeon).", "r²SCAN single point with band energies (8 atoms, 360 k-points, bands at 186 k-points): 23 s on 4 vCPUs (Intel Xeon).", "Together these used 17 vCPU-minutes."]}}